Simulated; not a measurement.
{"formula": "(ClO2)GeF5", "space_group": "C222_1", "property": "effective masses", "method": {"name": "r²SCAN+rVV10 without spin–orbit coupling or phonons, as the bare bands' conductivity masses, averaged over each edge's carriers at 300 K", "program": "The DFT code and BoltzTraP2 26.3.1"}, "notes": ["A carrier's mass is the harmonic mean over directions.", "The distance to the next band is the least at one k-point, among the states within 0.1 eV of the edge.", "A density-of-states mass gives the effective density of states at 300 K, and can lie under the conductivity mass where a band isn't parabolic.", "Values are capped at 50 mₑ. A heavier mass is only rough, and the interpolation's noise can make it far too light.", "Coordinates of k are in the reciprocal axes of the conventional cell.", "The remaining notes are on the crystal's structure and ground state.", "The gap of a halide in r²SCAN+rVV10 is typically 25 to 35% too narrow, by our tests."], "caution": "Some of these results are doubtful; see the notes after them.", "values": {"electron_mass_mₑ": 17, "electron_masses_by_direction_mₑ": {"along c": 11, "along a": 13, "along b": "over 50"}, "electron_density_of_states_mass_mₑ": 11, "effective_density_of_conduction_states_at_300_K_per_cm3": 9.3e+20, "conduction_bottom_at": "Γ", "distance_to_the_next_conduction_band_eV": 0.0, "hole_mass_mₑ": 43, "hole_masses_by_direction_mₑ": {"along c": 19, "along a": "over 50", "along b": "over 50"}, "hole_density_of_states_mass_mₑ": 23, "effective_density_of_valence_states_at_300_K_per_cm3": 2.7e+21, "valence_top_at": "zone-boundary point k = (0.5, 0.5, 0)", "distance_to_the_next_valence_band_eV": 0.0}, "structure": {"cell": {"a": 7.408, "b": 14.515, "c": 8.811}, "sites": [["Ge", "8c", 0.1153, 0.1155, 0.433], ["Cl", "4b", 0, 0.3879, 0.25], ["Cl", "4b", 0, 0.725, 0.25], ["O", "8c", 0.0693, 0.3244, 0.6249], ["O", "8c", 0.0928, 0.4369, 0.3643], ["F", "4a", 0.9755, 0, 0], ["F", "4b", 0, 0.0805, 0.25], ["F", "8c", 0.087, 0.1622, 0.0026], ["F", "8c", 0.1844, 0.2213, 0.3472], ["F", "8c", 0.1952, 0.4429, 0.8667], ["F", "8c", 0.2211, 0.1394, 0.6131]], "relaxed_in": "r²SCAN+rVV10", "starting_structure": "a calculated one from the Materials Project"}, "ground_state": {"method": "r²SCAN+rVV10", "program": "dft", "energy_above_hull_meV_per_atom": 0, "magnetic_order": "none"}, "notes_on_the_results": {"notes": ["Electrons, whose edge lies at Γ: 10.7 mₑ along c, 12.7 along a and 260 along b, with a harmonic mean of 17.0. Their density-of-states mass, with all bands and valleys, is 11.2 mₑ. At the edge's own wavevector, the next band lies 0.07 eV higher. Among the states within 0.1 eV of the edge, that vertical distance falls to zero.", "Holes, whose edge lies at the zone-boundary point k = (0.5, 0.5, 0): 19.0 mₑ along c, 61 along a and 790 along b, with a harmonic mean of 42.6. Their density-of-states mass, with all bands and valleys, is 22.9 mₑ. At the edge's own wavevector, the next band lies 0.07 eV lower. Among the states within 0.1 eV of the edge, that vertical distance falls to zero.", "The interpolation failed our checks on a uniform k-mesh of 144 points, so these masses are from one of 300, with any finer points near the band edges."], "on_the_method": {"known_error": "We have no test on bands as narrow as its electrons' and holes', whose masses depend strongly on the functional, and whose real carriers often hop as small polarons."}}, "run_times": {"this_property": ["r²SCAN+rVV10 single point with band energies, 9 runs (36 atoms, 3×3×3 k-mesh): from 22 s (bands at 34 k-points) to 2.6 min (bands at 320 k-points) on 16 vCPUs (AMD EPYC), summing to 15 min.", "r²SCAN+rVV10 single point with band energies (36 atoms, 3×3×3 k-mesh, bands at 1 k-point): 26 s on 4 vCPUs (AMD EPYC).", "BoltzTraP2, band interpolation and Boltzmann transport, 2 runs (36 atoms, 20 bands): 8 s (88 irreducible k-points) and 8 s (512 irreducible k-points) on 4 vCPUs (AMD EPYC).", "Together these used 3.9 vCPU-hours."]}}